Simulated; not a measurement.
{"formula": "(O2)PdF5", "space_group": "P1", "property": "phonon spectrum", "method": {"name": "harmonic phonons by finite displacements in r²SCAN+rVV10", "program": "Our DFT code for the forces and phonopy 4.13 for the interpolation, with our own scripts for the force constants and sums", "known_error": "In our tests of r²SCAN, 11 of 136 crystals with a measured structure had an imaginary mode, and in 7 crystals whose lowest mode was at 20i to 73i cm⁻¹, VASP's lay within 9 cm⁻¹ of it."}, "notes": ["The force constants are from frozen waves at 8 distinct wavevectors, on a superlattice that is at least 7 Å across.", "The electrons are smeared by 0.15 eV, which weakens any anomaly that comes from the Fermi surface.", "The zone's boundary is listed only where a wave doubles the cell.", "The k-points can move a metal's low modes far: in our tests a denser mesh raised one by half in one metal, and made a large imaginary one real in another.", "The spectrum is that of this magnetic state, and weak moments that the real metal lacks could hide an instability.", "The dispersion's lines are in the reciprocal axes of the conventional cell, and run from Γ up to the wave that doubles the primitive cell. A point with * is interpolated, which is least sure for the lowest branches, and can make a real mode imaginary. On a superlattice under 10 Å across, a low mode with * can be off by half or more, as one was in our test of HfVGe.", "A negative frequency is an imaginary one.", "Wavevectors q are in the reciprocal axes of the conventional cell.", "The remaining notes are on the crystal's structure and ground state.", "r²SCAN+rVV10 can give a metal moments that are too large, or that the real one lacks, and can choose the wrong order."], "caution": "Some of these results are doubtful; see the notes after them.", "structure": {"cell": {"a": 3.874, "b": 4.838, "c": 6.399, "alpha": 69.34, "beta": 72.41, "gamma": 66.64}, "sites": [["Pd", "1a", 0, 0, 0], ["O", "1a", 0.2206, 0.5025, 0.4955], ["O", "1a", 0.5139, 0.5071, 0.4951], ["F", "1a", 0.1412, 0.5672, 0.1495], ["F", "1a", 0.1803, 0.9358, 0.7062], ["F", "1a", 0.495, -0.027, 0.0373], ["F", "1a", 0.8214, 0.0658, 0.2938], ["F", "1a", 0.8602, 0.4312, 0.8488]], "relaxed_in": "r²SCAN+rVV10", "starting_structure": "a calculated one from the Alexandria database"}, "values": {"has_imaginary_modes": true, "most_imaginary_frequency_cm-1": -101, "most_imaginary_at": "q = (1/2, 1/2, 1/2)", "highest_frequency_cm-1": 1748, "optical_frequencies_at_gamma_cm-1": [71, 77, 99, 126, 131, 144, 156, 167, 203, 224, 249, 260, 282, 306, 319, 534, 544, 560, 584, 623, 1745], "frequencies_at_zone_boundary_cm-1": {"q = (1/2, 1/2, 1/2)": [-101, -51, 75, 91, 99, 112, 139, 150, 154, 169, 193, 200, 232, 251, 266, 301, 328, 377, 534, 555, 592, 602, 627, 1742], "q = (1/2, 1/2, 0)": [-101, -48, 69, 77, 107, 113, 142, 154, 164, 174, 191, 206, 230, 246, 266, 310, 329, 378, 540, 554, 587, 602, 629, 1735], "q = (1/2, 0, 0)": [-100, -52, 74, 92, 97, 116, 136, 150, 157, 167, 192, 202, 230, 253, 265, 301, 328, 377, 534, 555, 592, 602, 627, 1742], "q = (1/2, 0, 1/2)": [-100, -49, 69, 78, 108, 114, 143, 154, 163, 171, 190, 207, 225, 252, 265, 310, 329, 378, 541, 553, 587, 602, 628, 1735], "q = (0, 0, 1/2)": [26, 39, 58, 71, 79, 82, 100, 133, 157, 166, 177, 203, 224, 253, 258, 284, 305, 335, 542, 544, 553, 577, 637, 1748], "q = (0, 1/2, 1/2)": [40, 50, 53, 77, 83, 97, 120, 125, 140, 148, 157, 206, 225, 237, 264, 289, 309, 333, 531, 544, 551, 598, 638, 1746], "q = (0, 1/2, 0)": [50, 54, 61, 69, 87, 97, 111, 127, 150, 152, 160, 205, 225, 243, 263, 291, 313, 323, 540, 544, 560, 590, 616, 1741]}, "dispersion_cm-1": {"(ζ, 0, 0)": {"ζ = 0": [0, 0, 0, 71, 77, 99, 126, 131, 144, 156, 167, 203, 224, 249, 260, 282, 306, 319, 533, 544, 560, 584, 623, 1745], "ζ = 1/8*": [10, 30, 69, 74, 82, 96, 126, 133, 142, 155, 169, 202, 225, 250, 261, 295, 306, 320, 534, 552, 559, 586, 623, 1745], "ζ = 1/4*": [-49, 26, 66, 77, 97, 115, 125, 142, 154, 159, 169, 201, 228, 251, 263, 303, 322, 331, 534, 557, 572, 590, 624, 1744], "ζ = 3/8*": [-89, -35, 73, 87, 94, 117, 136, 149, 153, 167, 184, 202, 230, 253, 264, 302, 326, 364, 534, 555, 589, 596, 626, 1742], "ζ = 1/2": [-100, -52, 74, 92, 97, 116, 136, 150, 157, 167, 192, 202, 230, 253, 265, 301, 328, 377, 534, 555, 592, 602, 627, 1742]}, "(0, ζ, 0)": {"ζ = 0": [0, 0, 0, 71, 77, 99, 126, 131, 144, 156, 167, 203, 224, 249, 260, 282, 306, 319, 533, 544, 560, 584, 623, 1745], "ζ = 1/12*": [-11, 16, 22, 71, 77, 99, 125, 132, 145, 156, 166, 204, 224, 248, 261, 283, 307, 319, 534, 544, 560, 585, 622, 1745], "ζ = 1/8*": [-4, 24, 30, 70, 77, 98, 124, 133, 146, 155, 164, 204, 224, 248, 262, 283, 307, 319, 535, 544, 560, 585, 622, 1745], "ζ = 1/4*": [29, 41, 51, 68, 77, 95, 120, 132, 149, 155, 160, 204, 225, 245, 263, 287, 309, 321, 537, 544, 560, 587, 619, 1743], "ζ = 3/8*": [45, 50, 61, 67, 83, 95, 115, 129, 149, 154, 159, 205, 225, 243, 263, 290, 312, 323, 539, 544, 560, 589, 617, 1742], "ζ = 1/2": [50, 54, 61, 69, 87, 97, 111, 127, 150, 152, 160, 205, 225, 243, 263, 291, 313, 323, 540, 544, 560, 590, 616, 1741]}, "(0, 0, ζ)": {"ζ = 0": [0, 0, 0, 71, 77, 99, 126, 131, 144, 156, 167, 203, 224, 249, 260, 282, 306, 319, 533, 544, 560, 584, 623, 1745], "ζ = 1/24*": [-5, 7, 9, 71, 77, 99, 124, 132, 145, 156, 167, 203, 224, 249, 260, 282, 306, 319, 534, 544, 560, 584, 623, 1746], "ζ = 1/8*": [4, 16, 24, 71, 77, 99, 115, 133, 152, 156, 168, 204, 224, 250, 260, 282, 307, 321, 535, 544, 558, 584, 625, 1746], "ζ = 1/4*": [16, 28, 43, 71, 77, 97, 102, 133, 156, 162, 170, 204, 224, 251, 260, 283, 307, 326, 537, 544, 556, 582, 630, 1747], "ζ = 3/8*": [23, 36, 54, 71, 78, 88, 100, 133, 157, 165, 175, 203, 224, 252, 259, 283, 305, 332, 541, 544, 554, 579, 635, 1747], "ζ = 1/2": [26, 39, 58, 71, 79, 82, 100, 133, 157, 166, 177, 203, 224, 253, 258, 284, 305, 335, 542, 544, 553, 577, 637, 1748]}}, "density_of_states": {"bin_width_cm-1": 100, "percent_of_modes": [17, 25, 18, 11, 0, 16, 5, 0, 0, 0, 0, 0, 0, 0, 0, 0, 0, 4], "percent_imaginary": 4.0}, "mean_frequency_cm-1": null, "zero_point_energy_meV_per_atom": null, "vibrational_entropy_J_per_K_mol_atoms": null, "isochoric_heat_capacity_J_per_K_mol_atoms": null}, "ground_state": {"method": "r²SCAN+rVV10", "program": "our DFT code", "energy_above_hull_meV_per_atom": 0, "magnetic_order": "ferromagnetic", "kind_of_order_is_decided_in_this_method": false}, "notes_on_the_results": {"notes": ["The imaginary modes weren't calculated again with more k-points, although too few can make one where the bands are steep.", "There are imaginary modes at 4 of the 8 wavevectors that were calculated. The lowest calculated mode is 101i cm⁻¹ at q = (1/2, 1/2, 1/2). It has 100% of its kinetic energy on F. F moves furthest. So in r²SCAN the crystal would distort at 0 K, but that functional can invent such a mode in a magnetic metal. In our test it gave a stable ferromagnet (hcp Co) a mode of about 250i cm⁻¹ in two codes, where PBEsol has a real one at 266 cm⁻¹.", "The sums over the modes don't count as values, since they need every mode to be real. With every imaginary mode, which is 4.0% of all, taken as a real one of the same size, the sums over the zone give a mean frequency of 322 cm⁻¹, a zero-point energy of 59.9 meV per atom, and at 298 K an entropy of 27.4 and a heat capacity of 20.3 J/(K·mol of atoms). The lowest gap in the spectrum runs from 193 to 200 cm⁻¹.", "It's calculated as a metal, without LO–TO splitting, so if the real crystal has a gap, the top of each band of modes may be too low.", "The forces are those of its calculated ferromagnetic order at 0 K.", "The remaining notes are on the crystal's structure and ground state.", "The magnetic order is undecided, since the lowest states are too close to rank with confidence.", "The crystal's O₂ or O₃ groups have unpaired electrons, which r²SCAN+rVV10 spreads into a band. The superoxides of K, Rb and Cs are really insulators (Kováčik et al., 2012, arXiv:1206.1423), and this crystal may well be one too."]}, "run_times": {"this_property": ["Our DFT code, r²SCAN+rVV10 single point, 226 runs (spin-polarised): from 21 s (8 atoms, 960 k-points) to 93 s (16 atoms, 480 k-points) on 16 vCPUs, summing to 3.5 h.", "phonopy, phonon spectrum and thermal properties from given force constants (8 atoms): 2 s on 4 vCPUs (AMD EPYC).", "phonopy, phonon density of states from given force constants (8 atoms): 2 s on 4 vCPUs (AMD EPYC).", "phonopy, phonon dispersion from given force constants (8 atoms): 2 s on 4 vCPUs (AMD EPYC).", "Together these used 56 vCPU-hours."]}}